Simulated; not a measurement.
{"formula": "BaSrFe4O8", "space_group": "Imm2", "property": "electric field gradients and quadrupole couplings", "method": {"name": "r²SCAN+U (U = 2.5 eV on Fe)", "program": "dft", "known_error": "In our tests on 74 crystals, none a known magnet or with a U, 83 quadrupole couplings lay typically 10% from the measured ones, but small ones can be far off, and in four salts with nearly degenerate d orbitals Fe's Mössbauer splittings were mostly 1.6 to 3 times too large."}, "notes": ["The gradients are for atoms at rest. Vzz is the tensor's principal value of largest size. A coupling is the size of eQVzz/h, for the isotope's tabulated quadrupole moment Q (Stone, IAEA, INDC(NDS)-0833, 2021). A site's number counts its element's sites in the structure's order.", "The gradients are those of the magnetic state, whose order, uneven filling of the orbitals or slight distortion can give a site a gradient or an asymmetry that the structure's symmetry forbids. Where it makes a site's atoms differ, the largest is given. An NQR line leaves out the hyperfine field of that order, which would split it.", "The remaining notes are on the crystal's structure and ground state.", "In our tests on oxides, the gap in r²SCAN with a U missed measured ones by 0.5 eV on average, and was about as often too wide as too narrow.", "r²SCAN+U can choose the wrong magnetic order, or give one to a crystal that really has none."], "caution": "Some of these results are doubtful; see the notes after them.", "structure": {"cell": {"a": 8.416, "b": 9.423, "c": 5.293}, "sites": [["Ba", "2a", 0, 0, 0], ["Sr", "2b", 0, 0.5, 0.4371], ["Fe", "8e", 0.211, 0.3331, 0.9635], ["O", "4c", 0.1977, 0, 0.588], ["O", "4d", 0, 0.3281, 0.0652], ["O", "8e", 0.215, 0.335, 0.6099]], "relaxed_in": "r²SCAN+U (U = 2.5 eV on Fe)", "starting_structure": "a calculated one from the Open Quantum Materials Database"}, "values": {"sites": {"Ba": {"Vzz_1e21_V_per_m2": -12.9, "asymmetry": 0.07, "isotope": "137Ba", "quadrupole_coupling_size_MHz": 73.6, "highest_NQR_line_MHz": 36.8}, "Sr": {"Vzz_1e21_V_per_m2": 4.77, "asymmetry": 0.72, "isotope": "87Sr", "quadrupole_coupling_size_MHz": 35.2, "highest_NQR_line_MHz": 5.61}, "Fe": {"Vzz_1e21_V_per_m2": 2.39, "asymmetry": 0.97}, "O1": {"Vzz_1e21_V_per_m2": 3.13, "asymmetry": 0.56, "Vzz_axis": "along b", "isotope": "17O", "quadrupole_coupling_size_MHz": 1.94, "highest_NQR_line_MHz": 0.551}, "O2": {"Vzz_1e21_V_per_m2": 4.55, "asymmetry": 0.13, "Vzz_axis": "along a", "isotope": "17O", "quadrupole_coupling_size_MHz": 2.81, "highest_NQR_line_MHz": 0.841}, "O3": {"Vzz_1e21_V_per_m2": 3.3, "asymmetry": 0.83, "Vzz_axis": "at 30° to its shortest bond (to Fe)", "isotope": "17O", "quadrupole_coupling_size_MHz": 2.04, "highest_NQR_line_MHz": 0.555}}}, "ground_state": {"method": "r²SCAN+U", "program": "dft", "energy_above_hull_meV_per_atom": 0, "magnetic_order": "antiferromagnetic"}, "notes_on_the_results": {"notes": ["By Löwdin's projections, O1's p orbital along the axis of Vzz holds 1.67 electrons, and the two across it 1.73 each on average; O2's p orbital along the axis of Vzz holds 1.64 electrons, and the two across it 1.75 each on average; O3's p orbital along the axis of Vzz holds 1.66 electrons, and the two across it 1.74 each on average. These counts move charge from anions to cations, so they compare only between sites with like neighbours, and to about 0.03 electron. In our tests an imbalance of under 0.2 electron followed the gradient poorly.", "Where the asymmetry is near 1, Vzz's sign and axis say little."]}, "run_times": {"this_property": ["r²SCAN+U single point with electric field gradients (28 atoms, 90 k-points, spin-polarised): 24 s on 16 vCPUs (AMD EPYC).", "r²SCAN+U single point (28 atoms, 90 k-points, spin-polarised): 35 s on 16 vCPUs (AMD EPYC).", "Together these used 16 vCPU-minutes."]}}